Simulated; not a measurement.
{"formula": "C", "space_group": "Fd-3m", "property": "electronic permittivity and Born charges", "method": {"name": "HSE06 perturbation theory, with the ions held, on the structure from r²SCAN", "program": "dft", "known_error": "In our tests of HSE06 on 19 crystals without moments, the electronic permittivity was typically 2% from the measured one, and at worst 35% too low."}, "notes": ["The Born charges are zero by symmetry.", "The indices and the reflectance, at normal incidence, hold well below the gap and above the vibrations, and the polarisability is by Clausius and Mossotti's relation.", "The structure's stability wasn't tested in HSE06.", "The remaining notes are on the crystal's structure and ground state.", "A real form can lie above another if it is made at high pressure or temperature. DFT can also misrank two forms, as r²SCAN puts rutile above anatase, and hcp Co above bcc.", "The gap in r²SCAN is typically 20 to 30% too narrow, by our tests."], "caution": "The crystal's structure or ground state is in some doubt; see the notes after the results.", "structure": {"origin_choice": 2, "cell": {"a": 3.56}, "sites": [["C", "8a", 0.125, 0.125, 0.125]], "relaxed_in": "r²SCAN", "starting_structure": "a measured one from the Crystallography Open Database"}, "values": {"electronic_permittivity": 5.59, "refractive_index": 2.37, "principal_refractive_indices": [2.365, 2.365, 2.365], "birefringence": 0.0, "reflectance_below_the_gap": 0.165, "electronic_polarisability_Å3_per_formula_unit": 0.81, "electronic_permittivity_tensor": [[5.59, 0, 0], [0, 5.59, 0], [0, 0, 5.59]], "born_charges_e": [{"site": "C", "mean": 0.0}]}, "measured": ["The measured electronic permittivity is 5.7, at 300 K (quoted by Skelton et al., arXiv:2005.00277, 2020).", "The measured refractive index is 2.418, for visible light (quoted by Fleischer et al., U.S. Geological Survey Bulletin 1627, 1984).", "An index that is measured with visible or near-infrared light lies above its long-wavelength limit, and the more so the nearer the light is to the gap.", "Measured: electronic permittivity 5.7 (diamond).", "Measured: electronic permittivity 5.7.", "Measured: electronic permittivity 5.66 (diamond, square of refractive index).", "Measured: refractive index 2.419 (diamond, 298 K).", "Measured: refractive index 2.417 (diamond, average index).", "Measured: refractive index 2.38 (diamond, 293 K, optical).", "Measured on C (graphite, P63/mmc): size of the birefringence 0.5 (single crystal)."], "ground_state": {"method": "r²SCAN", "program": "dft", "energy_above_hull_meV_per_atom": 113, "magnetic_order": "none"}, "notes_on_the_results": {"notes": ["The remaining notes are on the crystal's structure and ground state.", "Another structure of this formula, a measured one (COD 1200018) in space group R-3m, whose strongest bonds, judged by their lengths, form layers, lies 113 meV per atom below the crystal."]}, "run_times": {"this_property": ["HSE06 single point (2 atoms, 6×6×6 k-mesh): 1 s on 16 vCPUs (Intel Xeon).", "HSE06 DFPT permittivity and Born charges with their ground state (2 atoms, 6×6×6 k-mesh, 6×6×6 k-mesh for the field's response in a reduced basis, 5×5×5 k-mesh for the exact exchange in that response): 6 s on 16 vCPUs (Intel Xeon).", "Together these used 1.9 vCPU-minutes."]}}